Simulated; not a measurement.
{"formula": "FeNiGaAl", "space_group": "F-43m", "property": "magnetic ground state among collinear orders", "method": {"name": "r²SCAN", "program": "dft", "known_error": "On metals of V to Ni other than oxides and halides in our tests, it told rightly whether a magnet has a net moment or is an antiferromagnet in 82 of 96, made strong magnets' net moments 14% too large on average, and gave moments to 13 of 22 that have no magnetic order. Its competing phases and elements may have used any of our builds. Put on one zero, their energies agreed within 0.13 meV per atom in nine of ten, but about one magnetic run in fifty ended in another state."}, "notes": ["The moments are spins alone, and a site's is that within a sphere whose radius is about 0.4 of its atom's shortest bond.", "r²SCAN puts the magnetic metals Cr, Fe and Co too low in energy beside many of their compounds, so one that has been made can seem unstable, most of all where that element is among its competing phases.", "Plain r²SCAN's moments in the antiferromagnetic metals that we tested were about right where the measured ones are large, but 1 to 2 μB too high where those are about 2 μB or less. Plain r²SCAN also gives moments, small or large, to many metals that have no magnetic order."], "caution": "Some of these results are doubtful; see the notes after them.", "structure": {"cell": {"a": 5.771}, "sites": [["Fe", "4a", 0, 0, 0], ["Ni", "4b", 0.5, 0.5, 0.5], ["Ga", "4c", 0.25, 0.25, 0.25], ["Al", "4d", 0.75, 0.75, 0.75]], "relaxed_in": "r²SCAN", "starting_structure": "a calculated one from the Alexandria database"}, "values": {"magnetic_order": "antiferromagnetic", "kind_of_order_is_decided_in_this_method": true, "net_moment_μB_per_formula_unit": 0.0, "site_moments_μB": {"Fe": [1.86, -1.86], "Ni": [0.04, -0.04]}, "list_of_orders": [{"order": "the ground state's order (spins opposed in 2/3 of the Fe–Fe pairs at 4.08 Å and none at 5.76 Å)", "energy_meV_per_magnetic_atom": -129}, {"order": "spins opposed in 2/3 of the Fe–Fe pairs at 4.08 Å and 1/3 at 5.76 Å", "energy_meV_per_magnetic_atom": -117}, {"order": "spins opposed in half of the Fe–Fe pairs at 4.08 Å and all at 5.76 Å", "energy_meV_per_magnetic_atom": -12.5}, {"order": "parallel spins", "energy_meV_per_magnetic_atom": 0}]}, "ground_state": {"method": "r²SCAN", "program": "dft", "energy_above_hull_meV_per_atom": 92}, "notes_on_the_results": {"notes": ["By their coarse meshes of k-points, the list's energies can be several meV off.", "Spins are opposed in 2/3 of the Fe–Fe pairs at 4.08 Å and in none at 5.77 Å. The spins form alternating (100) layers, 2.9 Å apart.", "This is the lowest state found from eight collinear starts. The list's distances and energies, per Fe, are from rougher runs with fewer k-points, on the structure relaxed from parallel spins. With the two compared states relaxed and with the full k-points, this state lies 132 meV per Fe below parallel spins. The list leaves out the state without moments, which lies at +171.", "In its magnetic order, a distortion strains the crystal by up to 0.2%, which is averaged out in the structure that is given."]}}